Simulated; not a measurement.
{"formula": "Ho4Zr3O12", "space_group": "P-1", "property": "band gap", "method": {"name": "HSE06, without phonons or spin–orbit coupling", "program": "our DFT code", "known_error": "In our tests on crystals other than halides to which it gave 4 to 6 eV, HSE06 missed 14 measured band gaps by 0.4 eV on average, nearly always too narrow, and 28 edges of absorption by as much, either way."}, "notes": ["HSE06's band edges were sought on its k-mesh, at points where the ground state's bands lie at or near their edges, and where its own levels pointed to a narrower gap. So a place that symmetry doesn't fix is usually taken from those bands, and is only rough.", "Real 4f levels can lie within the gap, and absorb light below it.", "Coordinates of k are in the reciprocal axes of the conventional cell.", "The remaining notes are on the crystal's structure and ground state.", "Ho is calculated as trivalent, with its 4f electrons held in the core, so their moment and levels are left out. Its PAW file is pslibrary's, regenerated with an added f projector that was set by agreement with VASP."], "caution": "The crystal's structure or ground state is in some doubt; see the notes after the results.", "structure": {"cell": {"a": 6.289, "b": 6.343, "c": 6.515, "alpha": 99.9, "beta": 98.61, "gamma": 99.57}, "sites": [["Ho", "2i", 0.3035, 0.1347, 0.6107], ["Ho", "2i", 0.3873, 0.6992, 0.8654], ["Zr", "1a", 0, 0, 0], ["Zr", "2i", 0.1517, 0.6034, 0.3292], ["O", "2i", 0.0259, 0.678, 0.8855], ["O", "2i", 0.0786, 0.915, 0.307], ["O", "2i", 0.1725, 0.4302, 0.5747], ["O", "2i", 0.3149, 0.0665, 0.9401], ["O", "2i", 0.4134, 0.8122, 0.5661], ["O", "2i", 0.4152, 0.583, 0.1791]], "relaxed_in": "r²SCAN", "starting_structure": "a calculated one from the Materials Project"}, "values": {"band_gap_eV": 5.83, "gap_type": "indirect", "valence_top_at": "near k = (0.04, 0.36, −0.29)", "conduction_bottom_at": "zone-boundary point k = (0.5, 0, 0)", "least_direct_gap_eV": 5.99, "least_direct_gap_at": "zone-boundary point k = (0.5, 0, 0)"}, "ground_state": {"method": "r²SCAN", "program": "our DFT code", "energy_above_hull_meV_per_atom": 0, "band_gap_eV": 4.71, "magnetic_order_without_4f_moments": "none"}, "notes_on_the_results": {"notes": ["The remaining notes are on the crystal's structure and ground state.", "Learned potentials relaxed some other structures of this formula and put them higher, and DFT didn't calculate them, so one may still be lower."]}, "run_times": {"this_property": ["Our DFT code, HSE06 single point with band energies (19 atoms, 3×3×3 k-mesh, bands at 9 k-points): 3.2 min on 16 vCPUs (AMD EPYC)."]}}